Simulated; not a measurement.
{"formula": "Nb2Se9", "space_group": "P-1", "property": "band gap's change with temperature", "method": {"name": "the non-adiabatic theory of Allen, Heine and Cardona, with r²SCAN's electrons and harmonic phonons from displaced atoms in a supercell", "program": "VASP 6.6.1, with our DFT code for the Born charges, the electronic permittivity and the expansion's effect on the gap; UPET 0.3.1 for the learned potentials; phonopy 4.13.0 to test the phonons; and our own scripts for the force constants, the longest polar waves, Fröhlich's estimate and the expansion", "known_error": "In our tests on tetrahedral group IV, III–V and II–VI semiconductors, 12 slopes near 300 K were typically 12% off measurement, mostly too gentle, and 15 zero-point shifts 40% off (most against the values in Miglio et al., arXiv:2011.12765), mostly too large in size, but other crystals may err far more: in LiH the method missed nearly all of the gap's measured fall from 0 to 300 K."}, "notes": ["Each shift, and each change of the cell, is from the static crystal, whose atoms are at rest. A band edge's shift is positive upward in energy. The edges' wave vectors are the ground state's, and a real or warm crystal may order its valleys otherwise. Excitons, spin–orbit coupling and the phonons' anharmonicity are left out.", "The thermal expansion is by the quasi-harmonic approximation to first order, in the learned potential PET-OMAD, on a structure that the potential relaxed and DFT didn't. Its strains are put on the cell that is given, and DFT gives their effect on the gap.", "That expansion may be far off, as the learned potential that gives it has no dispersion, which layers, chains and molecules need.", "The phonons were calculated in one supercell, of 88 atoms and with one wave vector for its electrons, and interpolated to a mesh of 10×12×12, with a correction for longer polar waves.", "A broadening of the levels by 20 meV leaves the polar phonons' part of the slope unsure by about 20%, and usually too steep.", "The vibrations are calculated without rVV10, in the cell that was relaxed with it.", "Fröhlich's binding, αħω, is what the field of the polar phonons alone would give a carrier at its band edge, and is only for comparison. Its mass is the square of the mean of √m over directions and over the edge's bands, a polar phonon's energy from the edge.", "A band edge's k is in the reciprocal vectors of the cell that is given."], "caution": "Some of these results are doubtful; see the notes after them.", "values": {"slope_at_300_K_meV_per_K": null, "zero_point_shift_meV": null, "shift_at_300_K_meV": null, "change_from_0_to_300_K_meV": null, "band_gap_at_300_K_in_r²SCAN+rVV10_eV": null, "by_vibrations_at_a_fixed_lattice": {"slope_at_300_K_meV_per_K": -1.08, "zero_point_shift_meV": -143, "shift_at_300_K_meV": -377}, "valence_edge_at_a_fixed_lattice": {"at": "the zone-boundary point k = (0, 0.5, −0.5)", "slope_at_300_K_meV_per_K": 0.55, "zero_point_shift_meV": 75, "shift_at_300_K_meV": 193}, "conduction_edge_at_a_fixed_lattice": {"at": "a point near k = (0.4, −0.54, 0.38)", "slope_at_300_K_meV_per_K": -0.53, "zero_point_shift_meV": -68, "shift_at_300_K_meV": -184}, "frohlich_coupling": {"hole": 2.4, "electron": 1.4}, "frohlich_binding_meV": {"hole": 26, "electron": 15}, "frohlich_mass_m_e": {"hole": 3.0, "electron": 1.5}, "mean_electronic_permittivity": 8.5, "mean_static_permittivity": 13.3, "mean_polar_phonon_meV": 11, "mean_phonon_meV": 21, "rms_displacement_along_one_axis_pm": {"Se": {"0 K": 4.7, "300 K": 13.6}, "Nb": {"0 K": 3.6, "300 K": 10.7}}}, "structure": {"cell": {"a": 8.213, "b": 8.351, "c": 8.464, "alpha": 98.83, "beta": 94.66, "gamma": 91.96}, "sites": [["Nb", "2i", 0.0838, 0.1375, 0.1023], ["Nb", "2i", 0.4109, 0.4022, 0.3626], ["Se", "2i", 0.0515, 0.5936, 0.7793], ["Se", "2i", 0.0759, 0.8405, 0.1747], ["Se", "2i", 0.1089, 0.2878, 0.4146], ["Se", "2i", 0.1666, 0.0258, 0.8104], ["Se", "2i", 0.2303, 0.4265, 0.0884], ["Se", "2i", 0.311, 0.6824, 0.5046], ["Se", "2i", 0.4046, 0.0954, 0.1913], ["Se", "2i", 0.4646, 0.3039, 0.6445], ["Se", "2i", 0.4734, 0.6889, 0.917]], "relaxed_in": "r²SCAN+rVV10", "starting_structure": "a calculated one from the Materials Project"}, "ground_state": {"method": "r²SCAN+rVV10", "program": "our DFT code", "energy_above_hull_meV_per_atom": 0, "band_gap_eV": 0.9, "magnetic_order": "none"}, "notes_on_the_results": {"notes": ["The expansion changes the volume by +0.35% at 0 K and +2.46% at 300 K, by which temperature it has changed a by +0.34%, b by +0.98% and c by +1.34%.", "That would move the gap by +24 meV at 0 K and +135 meV at 300 K, with a slope of +0.412 meV/K.", "With that expansion the gap's shifts at 0 and 300 K would be −119 and −242 meV, with a slope of −0.667 meV/K. Those totals are too unsure to be among the values, and the shifts at a fixed lattice aren't those of a real crystal.", "Halving that mesh moves the shifts at 0 and 300 K by 9 and 12 meV, and the slope by 0.09 meV/K.", "The conduction edge's shift was taken 0.04 Å⁻¹ from it, at the nearest point that the sums' meshes hold, which makes it less sure.", "In a first supercell, of 44 atoms, a phonon branch came out imaginary or nearly so between the calculated wave vectors, so the run was repeated in one of 88 atoms, whose result this is.", "In VASP's runs for the vibrations, the gap between the wave vectors of the ground state's edges is 0.92 eV before any shift.", "The modes that slide, turn and bend the chains are therefore rough, and so is the slope, which they feed.", "The remaining notes are on the crystal's structure and ground state.", "At its size, the gap in r²SCAN+rVV10 is typically 20 to 40% too narrow, by our tests, and can be under half the real one."]}, "run_times": {"this_property": ["Our DFT code, r²SCAN single point (22 atoms, 48 k-points): 14 s on 16 vCPUs (AMD EPYC).", "Our DFT code, r²SCAN DFPT permittivity and Born charges with their ground state (22 atoms, 48 k-points, further k-points of its own for the field's response): 2.5 min on 16 vCPUs (AMD EPYC).", "The learned potential PET-OMAD, relaxation, and quasi-harmonic phonons in supercells (22-atom unit cell): 2.6 min on 16 vCPUs (AMD EPYC).", "Our DFT code, r²SCAN+rVV10 single point, 4 runs (22 atoms, 80 k-points): 20 to 24 s each on 16 vCPUs (AMD EPYC), summing to 89 s.", "Our DFT code, r²SCAN+rVV10 single point with band energies, 4 runs (22 atoms, bands at 59 k-points): from 21 s (16 k-points) to 33 s (48 k-points) on 16 vCPUs (AMD EPYC), summing to 1.8 min."]}}